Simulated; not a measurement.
{"formula": "Y6Ge2PS3", "space_group": "C2/m", "property": "plasma frequency and Fermi velocity", "method": {"name": "r²SCAN", "program": "The DFT code and BoltzTraP2 26.3.1", "known_error": "In our tests on 28 metals, its plasma frequencies missed the measured ones by 13% in the median and were mostly too high, most of all in the magnets Fe and FeSn, at 1.7 and 2.6 times the measured."}, "notes": ["BoltzTraP2 interpolated the bands from 1796 irreducible k-points. The sums over the Fermi surface are at 300 K, without spin–orbit coupling. The plasma frequency is Drude's, unscreened. All electrons are taken to have one mean free path λ, which isn't calculated. Correlations that make electrons heavier are left out."], "structure": {"cell": {"a": 17.552, "b": 4.032, "c": 8.051, "beta": 103.16}, "sites": [["Y", "4i", 0.1646, 0, 0.0852], ["Y", "4i", 0.1669, 0, 0.581], ["Y", "4i", 0.4981, 0, 0.7555], ["Ge", "4i", 0.3337, 0, 0.6682], ["P", "2a", 0, 0, 0], ["S", "2c", 0, 0, 0.5], ["S", "4i", 0.3347, 0, 0.1659]], "relaxed_in": "r²SCAN", "starting_structure": "a calculated one from the Alexandria database"}, "values": {"plasma_frequency_eV": 3.24, "rms_fermi_velocity_1e5_m_per_s": 7.21, "resistivity_times_mean_free_path_1e-16_ohm_m2": 34.2, "lowest_plasma_frequency_eV": 3.04, "highest_plasma_frequency_eV": 3.37, "resistivity_times_mean_free_path_along_best_axis_1e-16_ohm_m2": 30.8, "resistivity_times_mean_free_path_along_worst_axis_1e-16_ohm_m2": 40.3}, "ground_state": {"method": "r²SCAN", "program": "dft", "energy_above_hull_meV_per_atom": 15, "magnetic_order": "none"}, "notes_on_the_results": {"notes": ["The plasma frequency is 3.37 eV along b, 3.31 at 16° from the normal to the ab plane and 3.04 at 16° from a, with a root mean square of 3.24. On their own k-mesh, these sums have 0.18 states per eV and atom at the Fermi level.", "The resistivity times λ is 30.8 × 10⁻¹⁶ Ω m² along b, 32.9 at 12° from the normal to the ab plane and 40.3 at 12° from a, with a harmonic mean of 34.2."]}, "run_times": {"this_property": ["r²SCAN single point with band energies, 7 runs (12 atoms, 200 k-points): from 12 s (bands at 82 k-points) to 51 s (bands at 1,796 k-points) on 16 vCPUs (AMD EPYC), summing to 2.8 min.", "BoltzTraP2, band interpolation and Boltzmann transport, 4 runs (12 atoms, 4 bands): from 3 s (82 irreducible k-points) to 15 s (1,796 irreducible k-points) on 4 vCPUs (Intel Xeon), summing to 27 s.", "Together these used 46 vCPU-minutes."]}}